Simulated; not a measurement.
{"formula": "KGdP4O12", "space_group": "P2_1/c", "property": "orbital make-up of the electronic states", "method": {"name": "r²SCAN, with Löwdin's projections of the states", "program": "our DFT code", "known_error": "In our tests on 61 crystals, our DFT code and VASP agreed within 0.05 eV on a centre and 1 point on a share nine times in ten, but another choice of orbitals often changes a share by 10 to 60% of itself, and typically moves a centre by 0.1 eV, or by 0.3 for an early metal's d and 0.7 for a metal's p."}, "notes": ["Our DFT code projects the states on free atoms' orbitals, made orthogonal by Löwdin's method, and our own script averages over energy, so counts and shares are approximate.", "A shell's centre is the mean energy of the middle 80% of its filled states, over all its element's atoms, and its marks are the means around their 10% and 90% points. Its count includes its share of the bonds, so a formally empty shell has one too.", "What a shell has below the lowest energy that is counted, as in the 2s bands of N, O and F, is left out, so its count can be short.", "r²SCAN puts Gd's filled 4f states about 3 eV too high, and its empty ones too low.", "Energies are from the valence-band top, and states are counted down to −12 eV, or −17 for K 3p. A shell may have gaps between its marks, so its centre is a mean and needn't be a level. Weight in a distant band can pull a mark far out, and the centre too.", "The shares of the highest filled and the lowest empty state are means over any states that are degenerate with them. Those within 0.3 eV can differ, since a flatter band nearby can outweigh that state.", "The rest of the states lies in shells that aren't named, such as most elements' outer s, or in no orbital, as between the atoms. Most metals' empty p shells aren't projected on, so their neighbours' counts and shares take in part of that weight.", "The d shell of Gd is wide enough to take in part of the neighbours' states, so its weight in the filled states can be too high.", "These states are calculated without spin–orbit coupling, which would split Gd 4f.", "The remaining notes are on the crystal's structure and ground state.", "The gap in r²SCAN is typically 20 to 30% too narrow, by our tests.", "r²SCAN can choose the wrong magnetic order, or give one to a crystal that really has none."], "caution": "The crystal's structure or ground state is in some doubt; see the notes after the results.", "structure": {"cell": {"a": 10.387, "b": 8.987, "c": 12.766, "beta": 125.55}, "sites": [["K", "4e", 0.2527, 0.0719, 0.0439], ["Gd", "4e", 0.315, 0.7281, 0.8149], ["P", "4e", 0.0186, 0.0223, 0.2689], ["P", "4e", 0.1968, 0.6052, 0.0195], ["P", "4e", 0.3191, 0.1698, 0.3587], ["P", "4e", 0.3865, 0.0956, 0.7401], ["O", "4e", 0.0346, 0.5469, 0.8922], ["O", "4e", 0.0622, 0.5893, 0.7078], ["O", "4e", 0.1417, 0.59, 0.314], ["O", "4e", 0.1482, 0.1532, 0.3319], ["O", "4e", 0.1609, 0.7064, 0.0918], ["O", "4e", 0.2631, 0.0514, 0.5929], ["O", "4e", 0.274, 0.2083, 0.7503], ["O", "4e", 0.3002, 0.6585, 0.9823], ["O", "4e", 0.3635, 0.0308, 0.3235], ["O", "4e", 0.4234, 0.2381, 0.4886], ["O", "4e", 0.4267, 0.5361, 0.3248], ["O", "4e", 0.4814, 0.6821, 0.7441]], "relaxed_in": "r²SCAN", "starting_structure": "a measured one from the Crystallography Open Database"}, "values": {"filled_shells": {"K 3p": {"electrons_per_atom": 6.0, "centre_eV": -10.96, "lower_mark_eV": -11.0, "upper_mark_eV": -10.9}, "Gd 5d": {"electrons_per_atom": 1.1, "centre_eV": -3.36, "lower_mark_eV": -5.7, "upper_mark_eV": -0.9}, "Gd 4f": {"electrons_per_atom": 7.0, "centre_eV": -1.77, "lower_mark_eV": -2.1, "upper_mark_eV": -1.3}, "P 3p": {"electrons_per_atom": 1.1, "centre_eV": -5.4, "lower_mark_eV": -9.8, "upper_mark_eV": -1.7}, "O 2p": {"electrons_per_atom": 5.0, "centre_eV": -2.63, "lower_mark_eV": -6.8, "upper_mark_eV": -0.4}}, "shares_within_0.3_eV_of_the_valence_band_top_percent": {"O 2p": 96, "Gd 4f": 1, "P 3p": 1, "the rest": 2}, "shares_within_0.3_eV_of_the_conduction_band_bottom_percent": {"Gd 4f": 98, "O 2p": 1, "the rest": 1}, "shares_of_the_highest_filled_state_percent": {"O 2p": 96, "Gd 4f": 2, "P 3p": 1, "the rest": 2}, "shares_of_the_lowest_empty_state_percent": {"Gd 4f": 98, "the rest": 1}, "other_spins_edge_below_the_valence_band_top_eV": 0.03, "other_spins_edge_above_the_conduction_band_bottom_eV": 0.97, "top_and_bottom_have_opposite_spins": true}, "ground_state": {"method": "r²SCAN", "program": "our DFT code", "energy_above_hull_meV_per_atom": 0, "magnetic_order": "ferromagnetic", "kind_of_order_is_decided_in_this_method": false}, "notes_on_the_results": {"notes": ["The highest energy at which K 3p holds most of the states is −10.84 eV, with no empty range between that and the next filled states.", "The remaining notes are on the crystal's structure and ground state.", "The magnetic order is undecided, since the lowest states are too close to rank with confidence."]}, "run_times": {"this_property": ["Our DFT code, r²SCAN single point with density of states (72 atoms, 3×3×3 k-mesh, 252-point k-mesh for the density of states, spin-polarised): 21 min on 16 vCPUs (Intel Xeon)."]}}